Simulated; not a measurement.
{"formula": "Cs4ZnBi2", "space_group": "C222_1", "property": "Bader charges", "method": {"name": "r²SCAN+rVV10, with Bader's analysis of the density", "program": "our DFT code", "known_error": "In our tests on over 100 crystals, our DFT code's and VASP's mean charges of an element differed by 0.01 e in the median, and by about 0.3 e at most, in perchlorates, where our DFT code's match a calculation with all the electrons."}, "notes": ["A Bader charge is not an oxidation state: in a salt it's usually smaller, and in an alloy it also counts how the atoms share the space.", "Our own script averages the atoms' charges, and gives any maximum of the density on a bond between two like atoms of a non-metal or metalloid to those atoms.", "The values leave out spin–orbit coupling.", "The remaining notes are on the crystal's structure and ground state.", "Without spin–orbit coupling, the gap in r²SCAN+rVV10 of a compound of Pb, Bi or Po can be far wider than the real one, as it is in PbTe and Bi₂Te₃.", "With spin–orbit coupling a gap in r²SCAN+rVV10 is usually too narrow, so it needn't be nearer the real one than the gap without."], "caution": "The crystal's structure or ground state is in some doubt; see the notes after the results.", "values": {"mean_charges_e": {"Cs": 0.68, "Zn": -0.12, "Bi": -1.3}, "mean_basin_volumes_Å3": {"Cs": 44.5, "Zn": 33.0, "Bi": 64.4}}, "structure": {"cell": {"a": 6.778, "b": 11.41, "c": 17.686}, "sites": [["Cs", "4a", 0.0991, 0, 0], ["Cs", "4b", 0, 0.0019, 0.25], ["Cs", "8c", 0.0888, 0.3337, 0.8921], ["Zn", "4b", 0, 0.3366, 0.25], ["Bi", "8c", 0.0954, 0.328, 0.1104]], "relaxed_in": "r²SCAN+rVV10", "starting_structure": "a calculated one, made by putting other elements into a structure from the Materials Project or the Crystallography Open Database and relaxing it with the learned potential PET-OMat"}, "ground_state": {"method": "r²SCAN+rVV10", "program": "our DFT code", "energy_above_hull_meV_per_atom": 0, "magnetic_order": "none"}, "notes_on_the_results": {"notes": ["The remaining notes are on the crystal's structure and ground state.", "Learned potentials relaxed some other structures of this formula and put them higher, and DFT didn't calculate them, so one may still be lower."]}, "run_times": {"this_property": ["Our DFT code, r²SCAN+rVV10 single point with Bader charges (14 atoms, 72 k-points): 30 s on 16 vCPUs (AMD EPYC)."]}}